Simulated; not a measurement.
{"formula": "TiCd", "space_group": "P4/nmm", "property": "optical response and colour of a metal", "method": {"name": "r²SCAN", "program": "dft", "known_error": "In our tests on 21 metals, its reflectance near 633 nm missed the measured one by 4 percentage points in the median, but by 19 to 28 in copper, TiN and AuAl₂, and in an earlier test by 38 in VN."}, "notes": ["The spectrum is that of independent particles, without local fields or spin–orbit coupling. The free electrons' damping isn't calculated, but taken as 0.1 eV. The transitions between bands are smeared by 0.1 eV, and their lifetimes, which would smooth peaks and dips, are left out.", "A reflectance is a flat surface's at normal incidence, and the colour is that of its mirror reflection in daylight. They and ε are means over polarisations. The film is free-standing and has that mean ε, and the sunlight is AM1.5G. The sphere is far smaller than the wavelength, and a value for a range is a mean over photon energy. The dip is the lowest clear local minimum from 390 to 750 nm, and its place is only rough.", "These are the figures of the magnetic order that is given, and can change much with that order. The plasma energy and colour can be far off if the moments are false.", "The lowest plasmon is taken as the first energy at which ε₁ rises through zero with an ε₂ under 2, or under 5 if that zero is sharp. The strongest peak of energy loss can lie far higher. Over 8 eV ε₁ often grazes zero, so the plasmon can be many eV wide, and another zero could have counted. Its energy hasn't been tested against measurement."], "caution": "The crystal's structure or ground state is in some doubt; see the notes after the results.", "structure": {"origin_choice": 2, "cell": {"a": 2.873, "c": 9.115}, "sites": [["Ti", "2c", 0.25, 0.25, 0.1124], ["Cd", "2c", 0.25, 0.25, 0.6328]], "relaxed_in": "r²SCAN", "starting_structure": "a measured one from the Crystallography Open Database"}, "values": {"unscreened_plasma_energy_of_free_electrons_eV": 4.24, "least_unscreened_plasma_energy_over_polarisations_eV": 3.68, "polarisation_of_plasmon_and_onset": "across c", "lowest_plasmon_eV": 11.62, "interband_onset_eV": null, "reflectance_percent": {"450 nm": 52, "550 nm": 61, "633 nm": 56, "650 nm": 57}, "permittivity_at_633_nm": {"ε1": 1.1, "ε2": 25}, "dip_in_reflectance": {"wavelength_nm": 440, "reflectance_percent": 52}, "interband_ε2": {"0.5 eV": 33, "0.75 eV": 42, "1 eV": 47, "1.25 eV": 32, "1.5 eV": 25, "2 eV": 24, "3 eV": 20, "5 eV": 5.1}, "colour_CIELAB": {"L*": 81, "a*": -5, "b*": 5, "C*": 7}, "sunlight_absorbed_by_an_opaque_piece_percent": 40, "daylight_through_a_10_nm_film_percent": 17, "width_of_hyperbolic_range_eV": 0.0, "absorption_of_a_small_sphere_in_water_um2_per_um3": {"400 to 700 nm": 12, "700 to 1350 nm": 4.7}, "mean_interband_ε2_from_800_to_2500_nm": 37}, "ground_state": {"method": "r²SCAN", "program": "dft", "energy_above_hull_meV_per_atom": 0, "magnetic_order": "antiferromagnetic"}, "notes_on_the_results": {"notes": ["The free electrons' plasma energy is 4.24 eV (4.5 across c and 3.7 along c). The plasmon is given for light polarised across c, where the crystal conducts best. That polarisation's ε₁ first rises through zero at 0.73 eV, but with an ε₂ of 51 that is too damped to count as a plasmon. The lowest zero that is sharp, or has little loss, is the plasmon at 11.62 eV.", "Up to 8 eV, the mean ε₂ of the transitions between bands has local peaks of 46 at 1.0 eV and 11 at 5.4 eV. For light polarised across c, the ε₂ of the transitions between bands is already over 1 at 0.3 eV, the lowest energy that is looked at, so no onset is given. A clear window, in which it stays under 1 just above the plasmon, is looked for only where the plasmon lies under 5 eV.", "At 633 nm, by axis, ε is 4.7 + 23i across c and −6.2 + 28i along c. Depending on the polarisation, it reflects 53% across c and 63% along c, a contrast of 10 points.", "Between 0.5 and 5 eV, a small sphere of it in water absorbs with its most prominent peak at 4.89 eV, where its cross-section for each volume is 102 μm² per μm³ and ε is −3.9 + 5.0i for the polarisation that absorbs most. The sphere's plasmon needs ε₁ near −3.5 and a small ε₂.", "From 0.87 eV to 1.25 eV, ε₁ is negative for one polarisation and positive for another, and that is the widest of several such stretches. But to count as hyperbolic it has to be larger in size than ε₂ in both, and no such range is 0.05 eV wide. Within that stretch it comes nearest at 1.07 eV, where ε is −12 + 45i across c and 13 + 48i along c.", "The remaining notes are on the crystal's structure and ground state.", "Only some starts reach its moments, and DFT often gives such a metal moments that the real one lacks, so this one's may not be real."]}, "run_times": {"this_property": ["r²SCAN single point with independent-particle optics (4 atoms, 2,890 k-points, 33 empty bands, spin-polarised): 20 min on 4 vCPUs (AMD EPYC)."]}}